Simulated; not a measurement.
{"fragment": "SiH2Cl2", "formula": "SiH2Cl2", "covered_by": "Br*, 8 in the cell, or 6.4 a nm²", "face": "tetragonal WSi₂(112)", "about": "Part of a network of reactions for the thermal atomic layer deposition of WSi2 on itself. The slab was cut from the crystal at rev-vdW-DF2's lattice (a = 3.226, c = 7.858 Å), and is 8.4 Å thick, with its lowest 57% of atoms held and Si outermost. In rev-vdW-DF2 it had the lowest surface energy of 19 endings of 9 low-index faces that aren't polar, each in its smallest cell, at chemical potentials midway between those of the film's equilibria with its two neighbouring solids. In rev-vdW-DF2's tests of this slab with Cl, CO and an adatom, a finer k-mesh than the energies' moved an energy of adsorption by up to 0.005 eV (0.3%), a wider cell (where the site was the same) by 0.04 eV (2.4%), and more held layers by 0.09 eV (5.5%), where the percentages are of those energies' mean size. Its outer atoms shift off their symmetric places, in patterns that lie within 0.02 eV a cell of one another. The film is taken to be this form of the crystal, though it may grow in another, or be amorphous.", "method": "Plane-wave PAW DFT in our DFT code. rev-vdW-DF2 made the structures and vibrations, from starts that learned potentials proposed, and r²SCAN+rVV10, optB88-vdW and RPBE are single points on those structures. optB88-vdW is close kin to rev-vdW-DF2, so their agreement shows little. RPBE has no dispersion, so it binds large fragments too weakly, to the slab and to each other. A star marks what is adsorbed. Energies are electronic, with no zero-point energy unless they say so. PET-MAD ran with D3 dispersion. The slab is W24Si60, with its lowest 48 atoms held, in a cell of 1.24 nm² by 27.5 Å, with a dipole correction. Its k-mesh is 2×2 shifted for structures and 3×3 for energies, which are extrapolated from a Gaussian smearing of 0.2 eV. Each energy had a search for lower electronic states. rev-vdW-DF2's also tested for a magnet, and the other methods have spin only where it found one. In a bond or a structure the slab's atoms are marked (s) and the layer's (l), and z is from the slab's highest atom under the layer alone. Atoms count as bonded within 1.22 times the sum of their covalent radii plus 0.1 Å, and hollows of different stacking aren't told apart. Wavenumbers are with the slab held still, so by the reduced mass the stretch of a bond to one of its atoms is too low, by up to about half where that atom is much the lighter. The layer is held still too, so the stretch of a heavy atom's bond to one of its light atoms can be several times too low. The layer's copies are spectators, and whatever the equation names is added to them. Every structure has that same count, which stay whole on the slab but are arranged anew, and its energy is taken against the layer alone, as its own search arranged it, which needn't be the lowest way. What is added can squeeze the spectators into the rest of a small cell, which can cost more than on a wide face at this coverage. Only a metal atom that is added, bare or in a complex, may bond to spectators, and not if one of its ligands is their like. Any other bond to one counts as another species, and so as another step. Whether such a layer would form, or last at a process's temperature, isn't tested here.", "the_layer_alone_in_rev-vdW-DF2": {"copies_by_their_bonds": {"Br to 1 Si": 6, "Br to 1 Si and 1 W": 2}, "it_rebuilds_the_face": "It moves atoms of the slab by up to about 0.9 Å."}, "known_errors": ["Against 9 binding energies of H, O and small molecules on Ru, Rh and Ir, derived from measurements, the mean absolute error was 0.33 eV (29% of the mean size) in rev-vdW-DF2, 0.49 (43%) in r²SCAN+rVV10, 0.33 (29%) in optB88-vdW and 0.29 (25%) in RPBE. In rev-vdW-DF2, all of them were too strong. RPBE's error is mostly that of NH₃ and two alkanes, which it binds too weakly or not at all. In rev-vdW-DF2, 7 differences between them of over 0.2 eV (0.61 on average) were 25% off, and 100% had the right sign. So rev-vdW-DF2 missed our pass mark (0.2 eV and 25%, with differences under 50% off and 85% right in sign). Trends between faces are barely tested. No measured case had a halogen, a precursor or a large ligand, or was on Mo or a compound.", "That check is of clean faces. Among spectators only two values were checked, water's binding among O on Ru and CO's barrier to burning among O on Rh (with 0.44 of a layer, against the measured 0.5), and the mean absolute error was 0.18 eV (20% of the mean size) in rev-vdW-DF2, 0.33 (37%) in r²SCAN+rVV10, 0.18 (21%) in optB88-vdW and 0.27 (30%) in RPBE. These are too few for a pass.", "A lower arrangement may exist. A fragment that is no step's reactant has seldom had such a start.", "Of 161 random states and tops on covered faces, a search twice as long from another seed found one lower by over 0.1 eV for 29 (18%), by 1.12 eV at most, and only a higher one for 25. It found one for 1 of the 2 that had none.", "In 14 random cases with no spin in the narrower cells, VASP's r²SCAN+rVV10 gave the saddles' heights over their two ends within 0.008 eV of this program's on average (1.0% of their mean size), and 0.04 eV at worst."], "search": "The learned potential PET-MAD relaxed 112 starts, and then 128 changes to the lowest. The starts brought the free molecule down onto the layer or into a hole in it, or took its poses from the clean face, so a lower form may lie behind a barrier. Some were set aside, as one of the slab's atoms left its site (1 start). Another learned potential relaxed the lowest again. DFT relaxed 5 of the proposed structures.", "reaction": "SiH2Cl2(g) → SiH2Cl2*", "its_energy_eV": {"covered": {"rev-vdW-DF2": -0.36, "r²SCAN+rVV10": -0.4, "optB88-vdW": -0.49, "RPBE": 0.26, "range": "0.75 eV, 199% of their mean size (0.13 eV without RPBE)", "signs": "differ, but only by RPBE's"}, "clean": {"rev-vdW-DF2": -0.38, "r²SCAN+rVV10": -0.39, "optB88-vdW": -0.46, "RPBE": 0.18}}, "rise_from_the_clean_face_eV": {"rev-vdW-DF2": 0.02, "r²SCAN+rVV10": -0.01, "optB88-vdW": -0.03, "RPBE": 0.08, "range": "0.11 eV, of values near zero (0.05 eV without RPBE)", "signs": "too near zero to tell"}, "in_rev-vdW-DF2": {"bonded": "it lies clear of the slab", "bonded_on_the_clean_face": "no bond to the slab", "bonds_to_the_slab_Å": "none, and the nearest contact is 3.46 Å", "own_bonds_Å": {"Cl1–Si2": 2.07, "Si2–H3": 1.48, "Si2–H4": 1.48, "Si2–Cl5": 2.06}, "bader_charge_e": -0.02, "bader_charges_e": {"Cl1": -0.75, "Si2": 2.74, "H3": -0.63, "H4": -0.64, "Cl5": -0.74}, "work_function_eV": {"the_layer_alone": 5.37, "with_it": 5.57}, "wavenumbers_cm-1": "20 30 40 44 64 117 178 491 544 587 700 824 900 2194 2223", "to_the_nearest_spectators_Å": ["Si2–Br(l) 3.59", "Cl5–Br(l) 3.68", "Si2–Br(l) 3.79"], "structure_Å": "Cl1 0.00 0.00 4.46; Si2 0.47 1.97 4.05; H3 -0.64 2.84 4.50; H4 0.77 2.07 2.60; Cl5 2.15 2.49 5.12; Br(l) -2.61 1.74 2.21; Br(l) 4.31 1.95 2.18; Br(l) 1.40 5.14 2.19"}, "doubts": ["Some of these results are doubtful; see the notes after them."], "notes_on_the_results": {"doubts": ["SiH2Cl2*, with the layer, moves an atom of the slab by about 0.97 Å, so it doesn't simply lie on the face as that was cut.", "In rev-vdW-DF2 1 of 5 starts of SiH2Cl2* didn't stay as they were. The lowest of those moved an atom of the surface by 1.9 Å, 0.34 eV below the given state, which may be short-lived."]}, "run_times": ["a search for a fragment's layers with the learned potential PET-MAD (100 atoms): 1,198 s on 16 vCPUs (AMD EPYC).", "anneals by molecular dynamics, and relaxations with a learned potential, and not DFT (92 atoms): 98 s on one shared H100.", "relaxations with a learned potential, and not DFT, 2 runs (92 to 97 atoms): 2 s each on one shared H100.", "rev-vdW-DF2 relaxation of a slab in our DFT code, 10 runs (92 to 97 atoms): 51 to 347 s each on 16 vCPUs (AMD EPYC, Intel Xeon).", "rev-vdW-DF2 single point on a slab in our DFT code, with a search for lower electronic states, 4 runs (92 to 97 atoms): 29 to 552 s each on 16 vCPUs (AMD EPYC, Intel Xeon).", "a search for a fragment's poses with the learned potential PET-MAD (89 atoms): 483 s on 16 vCPUs (AMD EPYC).", "a search for a fragment's poses among spectators with the learned potential PET-MAD (97 atoms): 582 s on 16 vCPUs (AMD EPYC).", "r²SCAN+rVV10 single point on a slab in our DFT code, with a search for lower electronic states, 2 runs (92 to 97 atoms): 119 to 214 s each on 16 vCPUs (AMD EPYC, Intel Xeon).", "optB88-vdW single point on a slab in our DFT code, with a search for lower electronic states, 2 runs (92 to 97 atoms): 75 to 93 s each on 16 vCPUs (Intel Xeon).", "RPBE single point on a slab in our DFT code, with a search for lower electronic states, 2 runs (92 to 97 atoms): 32 to 48 s each on 16 vCPUs (AMD EPYC, Intel Xeon).", "rev-vdW-DF2 force constants of an adsorbate by finite differences in our DFT code (97 atoms): 569 s on 16 vCPUs (Intel Xeon)."]}